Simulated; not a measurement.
{"formula": "CuMgF5", "space_group": "P2_1/c", "property": "refractive index and optical absorption", "method": {"name": "r²SCAN by independent particles, moved to HSE06's gap, without excitons, local fields, phonons or spin–orbit coupling", "program": "dft", "known_error": "We have no test on magnets, and in our tests on 54 other crystals with direct gaps over 1.2 eV, it missed the refractive index measured below the gap by 3% on average."}, "notes": ["The onsets share the error of HSE06's gap. In our tests on 44 magnetic insulators of 3d metals, HSE06 missed the measured gap, mostly an edge of absorption, by 0.7 eV on average, and was usually too wide.", "Coordinates of k are in the reciprocal axes of the conventional cell.", "The remaining notes are on the crystal's structure and ground state.", "r²SCAN can choose the wrong magnetic order, or give one to a crystal that really has none."], "caution": "Some of these results are doubtful; see the notes after them.", "values": {"refractive_index_at_long_wavelengths": 1.65, "electronic_permittivity": 2.72, "refractive_index_at_589_nm": 1.71, "refractive_index_at_589_nm_by_polarisation": {"nearly perpendicular to the bc plane": 1.67, "along b": 1.7, "at 3° from c": 1.75}, "birefringence_at_long_wavelengths": 0.062, "birefringence_at_589_nm": 0.085, "abbe_number": 14, "onset_of_direct_absorption_at_1_per_μm_eV": 3.72, "onset_above_band_gap_eV": 0.0, "onset_of_direct_absorption_at_10_per_μm_eV": 3.99, "direct_absorption_at_589_nm_per_μm": 0, "efficiency_of_an_ideal_solar_cell_0.5_μm_thick_by_direct_absorption_percent": 0.5}, "structure": {"cell": {"a": 4.993, "b": 9.486, "c": 7.134, "beta": 109.5}, "sites": [["Cu", "4e", 0.102, 0.2436, 0.3875], ["Mg", "4e", 0.4746, 0.0127, 0.7571], ["F", "4e", 0.1272, 0.5913, 0.2164], ["F", "4e", 0.138, 0.1871, 0.648], ["F", "4e", 0.2133, 0.6423, 0.653], ["F", "4e", 0.3527, 0.1057, -0.0057], ["F", "4e", 0.4105, 0.1172, 0.4259]], "relaxed_in": "r²SCAN", "starting_structure": "a calculated one from the Materials Project"}, "ground_state": {"method": "r²SCAN", "program": "dft", "energy_above_hull_meV_per_atom": 61, "magnetic_order": "antiferromagnetic"}, "notes_on_the_results": {"notes": ["Every transition is moved up by 2.00 eV, which makes the least direct gap 3.72 eV, as in HSE06. That is also its band gap.", "The transition across r²SCAN's least direct gap, at a point near k = (0.11, 0, 0.44), is weak: its Kane energy 2|p|²/m is 0.03 eV, as a mean over polarisations. No transition at that point up to 3.0 eV higher has a mean Kane energy of 1 eV.", "The polarisations' onsets lie close together: their spread, from where one reaches 1 per μm to where all do, is 0.05 eV.", "Up to 11 eV, the mean ε₂, smoothed by 0.1 eV, has peaks of 2.9 at 4.3 eV, 2.1 at 5.6 eV, 2.4 at 6.4 eV and 0.32 at 8.7 eV.", "The shift exceeds the gap that it corrects, so the strength of the absorption near the edge is uncertain. Where that absorption is strong, the index is uncertain too, even at long wavelengths. In a magnet one shift for all transitions is crude, and those within an ion's own shell, which colour many such crystals, are missing.", "The remaining notes are on the crystal's structure and ground state.", "Without a U, the gap in r²SCAN of a compound with moments on an open d shell can be several times too narrow."]}, "run_times": {"this_property": ["HSE06 single point with band energies (28 atoms, 24 k-points, bands at 6 k-points, spin-polarised): 2.4 min on 16 vCPUs (Intel Xeon).", "r²SCAN single point with independent-particle optics (28 atoms, 120 k-points, 60-point k-mesh for the optics, 202 bands, k·p interpolation between the k-points, spin-polarised): 3.1 min on 16 vCPUs (Intel Xeon).", "r²SCAN single point with independent-particle optics (28 atoms, 120 k-points, 1 k-point for the optics, 38 empty bands, spin-polarised): 2.3 min on 16 vCPUs (Intel Xeon).", "Together these used 2.1 vCPU-hours."]}}